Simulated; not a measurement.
{"formula": "Sc5TiAg4", "space_group": "P4/mmm", "property": "plasma frequency and Fermi velocity", "method": {"name": "r²SCAN", "program": "The DFT code and BoltzTraP2 26.3.1", "known_error": "In our tests on 28 metals, its plasma frequencies missed the measured ones by 13% in the median and were mostly too high, most of all in the magnets Fe and FeSn, at 1.7 and 2.6 times the measured."}, "notes": ["BoltzTraP2 interpolated the bands from 7567 irreducible k-points. The sums over the Fermi surface are at 300 K, without spin–orbit coupling. The plasma frequency is Drude's, unscreened. All electrons are taken to have one mean free path λ, which isn't calculated. Correlations that make electrons heavier are left out.", "These are the figures of the magnetic order that is given, and can change much with that order.", "The remaining notes are on the crystal's structure and ground state.", "r²SCAN can give a metal moments that are too large, or that the real one lacks, and can choose the wrong order."], "values": {"plasma_frequency_eV": 3.19, "rms_fermi_velocity_1e5_m_per_s": 3.29, "resistivity_times_mean_free_path_1e-16_ohm_m2": 17.6, "lowest_plasma_frequency_eV": 1.88, "highest_plasma_frequency_eV": 3.68, "resistivity_times_mean_free_path_along_best_axis_1e-16_ohm_m2": 13.9, "resistivity_times_mean_free_path_along_worst_axis_1e-16_ohm_m2": 38.7}, "structure": {"cell": {"a": 3.356, "c": 17.932}, "sites": [["Sc", "1a", 0, 0, 0], ["Sc", "2g", 0, 0, 0.1952], ["Sc", "2g", 0, 0, 0.3935], ["Ti", "1d", 0.5, 0.5, 0.5], ["Ag", "2h", 0.5, 0.5, 0.0971], ["Ag", "2h", 0.5, 0.5, 0.2944]], "relaxed_in": "r²SCAN", "starting_structure": "a calculated one from the Alexandria database"}, "ground_state": {"method": "r²SCAN", "program": "dft", "energy_above_hull_meV_per_atom": 32, "magnetic_order": "antiferromagnetic"}, "notes_on_the_results": {"notes": ["The plasma frequency is 3.68 eV in the ab plane and 1.88 along c, with a root mean square of 3.19. On their own k-mesh, these sums have 0.73 states per eV and atom at the Fermi level.", "The resistivity times λ is 13.9 × 10⁻¹⁶ Ω m² in the ab plane and 38.7 along c, with a harmonic mean of 17.6."]}, "run_times": {"this_property": ["r²SCAN single point with band energies, 36 runs (20 atoms, 256 k-points, spin-polarised): from 44 s (bands at 30 k-points) to 4.9 min (bands at 445 k-points) on 16 vCPUs (AMD EPYC), summing to 90 min.", "BoltzTraP2, band interpolation and Boltzmann transport, 6 runs (20 atoms, 28 bands): from 4 s (65 irreducible k-points) to 64 s (2,658 irreducible k-points) on 4 vCPUs (Intel Xeon), summing to 99 s.", "BoltzTraP2, band interpolation and Boltzmann transport (20 atoms, 28 bands, 7,567 irreducible k-points): 5.9 min on 32 vCPUs (AMD EPYC).", "Together these used 27 vCPU-hours."]}}